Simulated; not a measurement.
{"formula": "CaAcAgTe3", "space_group": "P2_1/m", "property": "electric field gradients and quadrupole couplings", "method": {"name": "r²SCAN+rVV10", "program": "dft", "known_error": "In our tests on 74 crystals, 83 quadrupole couplings of various elements lay typically 10% from the measured ones, and within 25% four times in five, though small ones can be far off."}, "notes": ["The gradients are for atoms at rest. Vzz is the tensor's principal value of largest size. A coupling is the size of eQVzz/h, for the isotope's tabulated quadrupole moment Q (Stone, IAEA, INDC(NDS)-0833, 2021). A site's number counts its element's sites in the structure's order.", "Spin–orbit coupling is left out, which can move the gradients at and beside Te. In our tests it moved some heavy elements' by next to nothing, and Bi's in Bi₂Se₃ by over half.", "We haven't compared a gradient at Ac with measurement, so the known error doesn't cover it.", "The remaining notes are on the crystal's structure and ground state.", "r²SCAN+rVV10 puts Cu's and Ag's filled d levels too high, so such a compound's gap is typically 0.6 to 1.1 eV too narrow, and can close.", "With spin–orbit coupling a gap in r²SCAN+rVV10 is usually too narrow, so it needn't be nearer the real one than the gap without."], "caution": "Some of these results are doubtful; see the notes after them.", "structure": {"cell": {"a": 9.079, "b": 4.47, "c": 9.881, "beta": 103.24}, "sites": [["Ag", "2e", 0.0786, 0.25, 0.0779], ["Ca", "2e", 0.6677, 0.25, 0.6609], ["Ac", "2e", 0.1873, 0.25, 0.7414], ["Te", "2e", 0.093, 0.25, 0.3696], ["Te", "2e", 0.5739, 0.25, 0.3353], ["Te", "2e", 0.7505, 0.25, 0.9899]], "relaxed_in": "r²SCAN+rVV10", "starting_structure": "a calculated one from the Alexandria database"}, "values": {"sites": {"Ag": {"Vzz_1e21_V_per_m2": 1.51, "asymmetry": 0.31}, "Ca": {"Vzz_1e21_V_per_m2": -0.59, "asymmetry": 0.09, "Vzz_axis": "along c", "isotope": "43Ca", "quadrupole_coupling_size_MHz": 0.586, "highest_NQR_line_MHz": 0.126}, "Ac": {"Vzz_1e21_V_per_m2": -13.1, "asymmetry": 0.4}, "Te1": {"Vzz_1e21_V_per_m2": 12.6, "asymmetry": 0.01}, "Te2": {"Vzz_1e21_V_per_m2": -7.1, "asymmetry": 0.17}, "Te3": {"Vzz_1e21_V_per_m2": -18.7, "asymmetry": 0.88}}}, "ground_state": {"method": "r²SCAN+rVV10", "program": "dft", "energy_above_hull_meV_per_atom": 21, "magnetic_order": "none"}, "notes_on_the_results": {"notes": ["Where the asymmetry is near 1, Vzz's sign and axis say little."]}, "run_times": {"this_property": ["r²SCAN+rVV10 single point with electric field gradients (12 atoms, 100 k-points): 9 s on 16 vCPUs (AMD EPYC)."]}}